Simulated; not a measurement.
{"formula": "GaAlTe3", "space_group": "Cc", "property": "effective masses", "method": {"name": "r²SCAN+rVV10 without spin–orbit coupling or phonons, as the bare bands' conductivity masses, averaged over each edge's carriers at 300 K", "program": "The DFT code and BoltzTraP2 26.3.1", "known_error": "In our tests against HSE06 with spin–orbit coupling, r²SCAN's mean masses were 8% off for the electrons of 12 semiconductors and 13% off for the holes of nine, which were mostly too light."}, "notes": ["A carrier's mass is the harmonic mean over directions.", "The distance to the next band is the least at one k-point, among the states within 0.1 eV of the edge.", "Spin–orbit coupling on its heavy atoms can change the masses markedly.", "Coordinates of k are in the reciprocal axes of the conventional cell.", "The remaining notes are on the crystal's structure and ground state.", "Without spin–orbit coupling, a narrow gap in r²SCAN+rVV10 of a compound of Sb, Te, Hg or Tl can be too wide as well as too narrow.", "With spin–orbit coupling a gap in r²SCAN+rVV10 is usually too narrow, so it needn't be nearer the real one than the gap without."], "structure": {"cell": {"a": 7.243, "b": 12.686, "c": 7.218, "beta": 108.55}, "sites": [["Ga", "4a", 0, 0.2505, 0], ["Al", "4a", 0.0284, 0.0866, 0.5042], ["Te", "4a", 0.3623, 0.4225, 0.6183], ["Te", "4a", 0.3894, 0.2375, 0.1119], ["Te", "4a", 0.3994, 0.083, 0.6456]], "relaxed_in": "r²SCAN+rVV10", "starting_structure": "a calculated one, made by putting other elements into a structure from the Materials Project or the Crystallography Open Database and relaxing it with the learned potential PET-OMat"}, "values": {"electron_mass_mₑ": 0.25, "electron_masses_by_direction_mₑ": {"along [101]": 0.17, "along [10−1]": 0.31, "along b": 0.36}, "electron_density_of_states_mass_mₑ": 0.4, "effective_density_of_conduction_states_at_300_K_per_cm3": 6.4e+18, "conduction_bottom_at": "near k = (0.35, 1, −0.34)", "distance_to_the_next_conduction_band_eV": 0.43, "hole_mass_mₑ": 0.56, "hole_masses_by_direction_mₑ": {"at 9° from c": 0.23, "along b": 1.3, "at 9° from the normal to the bc plane": 3.6}, "hole_density_of_states_mass_mₑ": 1.1, "effective_density_of_valence_states_at_300_K_per_cm3": 3e+19, "valence_top_at": "Γ", "distance_to_the_next_valence_band_eV": 0.12}, "ground_state": {"method": "r²SCAN+rVV10", "program": "dft", "energy_above_hull_meV_per_atom": 2, "magnetic_order": "none"}, "run_times": {"this_property": ["r²SCAN+rVV10 single point with band energies, 6 runs (10 atoms, 36 k-points): from 11 s (bands at 63 k-points) to 29 s (bands at 290 k-points) on 16 vCPUs (AMD EPYC), summing to 2.3 min.", "BoltzTraP2, band interpolation and Boltzmann transport (10 atoms, 5 bands, 687 irreducible k-points): 28 s on 4 vCPUs (AMD EPYC).", "Together these used 39 vCPU-minutes."]}}